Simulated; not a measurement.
{"film": "amorphous In–Ga–Zn oxide (In:Ga:Zn = 2:1:3)", "defect": "one added H", "method": "Plane-wave PAW DFT in VASP 6.6.1, with the potentials In_d, Ga_d_GW, Zn, O and H, at 450 eV, in a periodic amorphous cell of about 72 metal atoms, made self-consistent at the one k-point (¼, ¼, ¼). Each run begins with a rough one in PBEsol, which in a charged cell gives a BRMIX warning, as it starts from neutral atoms. Every run is a single point at a structure that r²SCAN relaxed in our DFT code, in a cell that a learned potential had quenched. A defect's structure is a minimum from a search about one site. It needn't be the lowest there, nor its charge the stable one. The cell has one defect for about 100 O, and a uniform background cancels any charge. Its O are matched to the perfect film's by the least movement, which also names any vacant site, and a distance from the defect is from the nearest of that site and its H. The O K edge is the absorption of X-rays by one O's 1s electron, in the dipole approximation, as the mean of three polarisations. The cell is made self-consistent, without spin, with a whole 1s electron or half of one taken from that O and from the cell, in the meta-GGA r²SCAN or LAK. With that density held, the empty levels are found at four special k-points. A line's energy is its level, plus the cost in total energy of the whole hole in the same functional, plus one constant for each method, which puts crystalline ZnO's highest peak at 537.6 eV, the median of seven published spectra, which span 1.1 eV. Lines are Gaussians, 1 eV wide at half height, and there are no vibrations or excitations of a second electron. Everything is for 528 to 548 eV. The edge is where the cross-section first reaches 0.25 Mb, the mean energy is weighted by it, and a peak is a maximum that stands out by 3% of the highest. An initial-state shift is the depth of r²SCAN's 1s level with no hole, less the mean in the perfect cell. For that, the levels of the half of the atoms that lie furthest from the defect are aligned with the perfect cell's. The O is the hydroxyl's, or at a vacancy the one within 4 Å whose level the vacancy changes most, up or down. It's compared with the O at the same site of the perfect film. A film's spectrum would be the mean over all its O. The initial-state shifts aren't corrected for the charged defect's periodic images or background. In, Ga and Zn count as bonded to O within 2.65, 2.35 and 2.5 Å, and to H within 2.45, 2.2 and 2.25, and H to O within 1.3.", "film's_making": "The film is modelled by 7 cubic, periodic and stoichiometric cells of 162 atoms, with no surface and no hydrogen of their own. A learned potential cooled each from a melt, at 10 K/ps from 1,900 to 700 K, at no pressure. 3 more of this film's cells were dropped for beginning to crystallise. r²SCAN relaxed the cells to zero pressure, though a cube keeps a shear stress of about 1 GPa, and aged them: it put a vacancy (neutral, and +2) or a proton at each O, or a hydride beside each metal atom, relaxed, undid that and relaxed again, and kept any form that was over 0.04 eV lower with no O–O or metal–metal bond. A wider search can still find lower ones. A sputtered or ALD film isn't made so, and its structure may differ.", "known_errors": "At three sites in r²SCAN with a whole hole, a 3×3×3 mesh in place of the four k-points changed the cross-section by 1% on average, and moved the edge and peaks by at most 0.1 eV, though a faint peak can come or go. No larger cell was tried, and no second code has repeated a spectrum.", "lab_check": "Six measured peaks of crystalline β-Ga₂O₃, In₂O₃ and Mg(OH)₂ were compared with our nearest ones. On the scale that we had fixed beforehand, from the highest peaks of ZnO and MgO, r²SCAN's with a whole hole were 1.0 eV off on average, or 30% of the peaks' spacing, which misses our bar of 15%. That matched different peaks of MgO, so after seeing the spectra we set the scale here on ZnO alone. On it the miss is 0.5 eV (15%) with a whole hole in either functional, which is no fresh test. Half a hole does as well on the oxides, but gives no separate first peak in the hydroxide. The heights weren't checked, and we found no measured spectrum of a film like these or of a defect.", "series": "O K edges: added H atoms in amorphous In–Ga–Zn oxide (In:Ga:Zn = 2:1:3)", "cell": {"name": "cell 4, site 155", "atoms_with_no_defect": "In24 Ga12 Zn36 O90", "side_Å": 12.63, "film's_density_g/cm³": 6.06}, "charge": "+1", "hydrogen_is": "a hydroxyl", "atoms_within_4_Å_of_the_defect_or_described_below,_by_their_numbers_in_this_cell,_xyz_in_Å": "H 162: 0.00 0.00 0.00; O 155: 0.44 0.88 0.19; O 98: -0.93 -1.31 -0.29; O 139: 0.99 -0.79 -2.19; In 11: -2.54 0.18 -0.12; In 19: 0.20 0.96 2.37; Ga 34: 0.51 -2.27 -1.16; Zn 40: -0.81 2.42 -0.89; In 1: 2.41 0.52 -1.13; O 82: 0.19 -1.30 2.42; O 96: -1.70 0.95 -2.12; Zn 48: 0.03 0.77 -2.93; O 160: -2.23 2.14 0.51; In 5: -1.73 -2.29 1.43; O 95: 1.64 -2.79 0.30; O 116: 3.37 -0.47 0.52; In 7: 2.34 -1.74 2.06; O 97: 1.68 1.86 -2.61; O 83: -3.15 -0.77 1.61; O 72: 2.29 0.58 2.81; O 121: 3.05 2.20 0.13; O 104: 0.57 3.75 -0.87; O 140: -1.58 1.16 3.37; Zn 67: 1.58 3.50 0.77; O 125: 0.50 3.16 2.39", "O": "atom 155", "is": "a hydroxyl's O", "neighbours_(and_how_many_O_each_metal_has)": "In at 2.20 Å (5 O), Zn at 2.26 Å (5 O), In at 2.40 Å (6 O); H at 1.005 Å", "from_the_defect_Å": 1.0, "in_the_perfect_film": "Zn at 2.02 Å (5 O), In at 2.10 Å (5 O), In at 2.23 Å (6 O)", "moved_from_there_Å": 0.26, "initial-state_shift_in_r²SCAN_eV": 0.82, "of_which_the_change_from_the_perfect_film_eV": 1.14, "absorption_in_the_perfect_film": {"cross-section_in_Mb_at_every_0.5_eV_from_528_eV": {"r²SCAN, whole hole": "0.00 0.00 0.00 0.00 0.02 0.08 0.22 0.45 0.75 0.92 0.86 0.73 0.59 0.54 0.59 0.68 0.74 0.78 0.77 0.71 0.67 0.67 0.70 0.64 0.55 0.46 0.40 0.39 0.41 0.39 0.35 0.29 0.25 0.26 0.29 0.30 0.32 0.34 0.34 0.35 0.33", "r²SCAN, half a hole": "0.00 0.00 0.00 0.02 0.06 0.15 0.30 0.52 0.78 0.95 0.93 0.77 0.65 0.65 0.70 0.77 0.86 0.91 0.89 0.85 0.84 0.91 0.89 0.78 0.67 0.57 0.53 0.55 0.54 0.48 0.39 0.32 0.31 0.33 0.34 0.36 0.38 0.39 0.39 0.37 0.34", "LAK, whole hole": "0.00 0.00 0.00 0.01 0.03 0.10 0.23 0.46 0.75 0.89 0.84 0.71 0.57 0.53 0.58 0.67 0.72 0.75 0.73 0.68 0.64 0.65 0.68 0.63 0.54 0.46 0.39 0.38 0.40 0.38 0.34 0.29 0.25 0.26 0.28 0.29 0.31 0.33 0.34 0.34 0.33"}, "peaks_in_eV_(and_Mb)": {"r²SCAN, whole hole": "532.5 (0.92), 536.6 (0.78), 538.9 (0.70)", "r²SCAN, half a hole": "532.7 (0.97), 536.5 (0.91), 538.6 (0.92), 546.8 (0.39)", "LAK, whole hole": "532.5 (0.90), 536.5 (0.75), 539.0 (0.68)"}, "edge_eV": {"r²SCAN, whole hole": 531.09, "r²SCAN, half a hole": 530.86, "LAK, whole hole": 531.05}, "mean_energy_eV": {"r²SCAN, whole hole": 538.04, "r²SCAN, half a hole": 538.12, "LAK, whole hole": 538.02}}, "absorption_with_the_defect": {"cross-section_in_Mb_at_every_0.5_eV_from_528_eV": {"r²SCAN, whole hole": "0.00 0.00 0.00 0.00 0.00 0.00 0.00 0.01 0.04 0.12 0.29 0.53 0.75 0.76 0.66 0.56 0.55 0.66 0.83 0.98 1.17 1.43 1.48 1.29 1.07 0.88 0.69 0.49 0.37 0.34 0.31 0.27 0.26 0.28 0.27 0.26 0.26 0.28 0.30 0.32 0.33", "r²SCAN, half a hole": "0.00 0.00 0.00 0.00 0.00 0.00 0.01 0.03 0.08 0.18 0.33 0.54 0.70 0.74 0.65 0.57 0.58 0.68 0.77 0.81 0.87 0.95 1.01 1.12 1.41 1.65 1.41 0.94 0.74 0.64 0.51 0.44 0.41 0.35 0.31 0.31 0.33 0.34 0.36 0.37 0.37", "LAK, whole hole": "0.00 0.00 0.00 0.00 0.00 0.00 0.00 0.01 0.03 0.10 0.25 0.47 0.70 0.77 0.70 0.60 0.56 0.64 0.80 0.97 1.15 1.41 1.48 1.28 1.04 0.85 0.69 0.51 0.37 0.32 0.30 0.27 0.25 0.28 0.28 0.26 0.26 0.27 0.29 0.31 0.32"}, "peaks_in_eV_(and_Mb)": {"r²SCAN, whole hole": "534.2 (0.78), 538.8 (1.50)", "r²SCAN, half a hole": "534.3 (0.75), 540.5 (1.65)", "LAK, whole hole": "534.4 (0.78), 538.8 (1.49)"}, "edge_eV": {"r²SCAN, whole hole": 532.9, "r²SCAN, half a hole": 532.76, "LAK, whole hole": 533.01}, "mean_energy_eV": {"r²SCAN, whole hole": 539.07, "r²SCAN, half a hole": 539.59, "LAK, whole hole": 539.09}}, "change_from_the_perfect_film_eV": {"edge": {"r²SCAN, whole hole": 1.81, "r²SCAN, half a hole": 1.89, "LAK, whole hole": 1.96}, "mean energy": {"r²SCAN, whole hole": 1.03, "r²SCAN, half a hole": 1.48, "LAK, whole hole": 1.08}}, "run_times": ["r²SCAN ground state, with core levels and field gradients, in VASP, 2 runs (162 to 163 atoms): 672 to 761 s each on 16 vCPUs (AMD EPYC, Intel Xeon).", "r²SCAN single point with a core hole, and its absorption at that density, in VASP, 2 runs (162 to 163 atoms): 1,260 to 2,673 s each on 16 vCPUs (AMD EPYC).", "r²SCAN single point with half a core hole, and its absorption at that density, in VASP, 2 runs (162 to 163 atoms): 1,295 to 2,459 s each on 16 vCPUs (AMD EPYC).", "LAK single point with a core hole, and its absorption at that density, in VASP, 2 runs (162 to 163 atoms): 2,105 to 2,617 s each on 16 vCPUs (AMD EPYC).", "LAK ground state, with core levels and field gradients, in VASP, 2 runs (162 to 163 atoms): 457 to 549 s each on 16 vCPUs (AMD EPYC, Intel Xeon)."]}